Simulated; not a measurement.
{"material": "ZrZn₂ on 3C-SiC(110)", "family": "contacts to silicon carbide", "design": {"semiconductor": "3C-SiC", "face": "(110)", "contact": "ZrZn2"}, "name": "ZrZn₂ on 3C-SiC(110)", "semiconductor": "3C-SiC", "semiconductor_face": "(110)", "contact": "ZrZn2", "contact_structure": "relaxed from COD 1540924", "contact_space_group": "Fd-3m", "spin": "none, so any magnetic order is left out", "terminating_element": null, "segregated_element": null, "method": "Periodic cells of alternating semiconductor and contact, each with two interfaces and its own orientation of the contact, which takes the strain. The learned potential PET-MAD chose each cell's endings and arrangement. Our DFT code then relaxed all but the semiconductor's middle in r²SCAN (PAW, 480 eV). A barrier joins r²SCAN's Fermi level to the bulk's HSE06 band edges through the electrostatic potential in that middle, with spin–orbit coupling in the valence edge. It and the interface energy are means of the cell's two interfaces. The interface energy is against the bulk semiconductor and the strained contact, whose strain energy is the learned potential's, at the chemical potentials given, which are in the middle of any range that is left free, and against the pure element for any added atoms. That with no reservoir has each cell at the potentials that favour it least, of those that the two crystals allow. A relaxation has settled once its forces are under 0.12 eV/Å and the next step promises under 0.03 eV, or once they are under 0.35 eV/Å and two steps have gained under 0.03 eV.", "check_against_measurements": {"summary": "This method failed its comparison with measurements on such contacts. Against 8 published barriers of cleanly laid or reacted contacts on bare 6H-SiC, it was 0.39 eV off (root mean square), and 0.18 eV too high on average. Seven more, on oxygen-covered 3C-SiC, were 0.71 eV too low. Over all 15, the difference between two contacts was 0.51 eV off, which is worse than the 0.41 eV of predicting none, and had the right sign in only 12 of 23 pairs that differ by 0.2 eV or more. Most compounds, and interface energies, are unchecked. The calculated gaps are 0.11 to 0.14 eV under the measured ones in Hara's thesis (Kyoto University). So these values are this method's, and aren't known to be a real contact's.", "properties": {}}, "notes": ["with one cell, the barrier is that of the arrangement found, and another search could give a different one", "every interface is clean and at 0 K; the search lets the outer 3 to 4 Å of each crystal mix, which for a reactive metal can take up most or all of the contact, as that may be only 11 Å thick", "the search is short and can miss the lowest arrangement, and the barriers have no image lowering or band bending", "the k-mesh is shifted to leave out the zone's centre, so states at a band's very edge aren't sampled; a negative barrier means that the Fermi level lies in the band, and its size is rough", "VASP supplied the band edges' small steps from the k-mesh to the true extrema, and the spin–orbit shift"], "electron_barrier_eV": 0.58, "hole_barrier_eV": 1.64, "hse06_band_gap_eV": 2.22, "interface_energy_J_per_m2": 1.67, "interface_energy_with_no_reservoir_J_per_m2": 1.77, "values_are": "means over the cells", "cells_without_a_result": 0, "barrier_standard_error_eV": 0.27, "barrier_standard_error_is": "from the 0.27 eV by which such a contact's cells usually scatter", "chemical_potentials_against_the_elements_eV": {"Si": -0.36, "C": -0.36, "Zr": -0.5, "Zn": -0.25}, "cells": [{"contact_face": "(110)", "contact_strains_percent": [2.7, 2.7], "area_angstrom2": 40.2, "formula": "C36Si36Zn22Zr10", "electron_barrier_eV": 0.58, "hole_barrier_eV": 1.64, "interface_energy_J_per_m2": 1.67, "k_mesh": [6, 4, 1], "largest_force_eV_per_angstrom": 0.09, "relaxation_settled": true, "thickest_mixed_layer_angstrom": 0.0, "contact_atoms": 32, "contact_atoms_over_3.6_angstrom_from_the_semiconductors": 20, "structure_from_the_learned_potential": {"lattice_angstrom": [[3.079, 4.354, 0.0], [-6.157, 4.354, 0.0], [-1.539, 2.179, 31.949]], "species": ["Zn", "Zn", "Zn", "Zn", "Zr", "Zr", "Zn", "Zn", "C", "C", "Si", "Si", "Si", "C", "Si", "C", "Si", "C", "C", "Si", "Si", "C", "Si", "C", "Si", "C", "Si", "C", "Si", "C", "Si", "C", "Si", "C", "Si", "C", "Si", "C", "Si", "C", "Si", "C", "Si", "C", "Si", "C", "Si", "C", "Si", "C", "Si", "C", "Si", "C", "Si", "C", "Si", "C", "Si", "C", "Si", "C", "Si", "C", "Si", "C", "Si", "C", "Si", "C", "C", "Si", "C", "Si", "C", "Si", "Si", "Si", "C", "C", "Zn", "Zn", "Zr", "Zr", "Zn", "Zn", "Zn", "Zn", "Zr", "Zn", "Zr", "Zn", "Zn", "Zn", "Zr", "Zn", "Zr", "Zn", "Zn", "Zn", "Zr", "Zn", "Zr", "Zn"], "cartesian_positions_angstrom": [[-3.804, 4.608, -12.212], [0.851, 4.596, -12.202], [-2.952, 2.469, -10.996], [-1.472, 4.764, -10.998], [-2.991, 7.234, -10.783], [0.076, 1.953, -10.764], [-3.837, 4.632, -9.779], [1.037, 4.564, -9.772], [0.014, 3.253, -8.491], [-3.063, 7.639, -8.494], [-1.573, 2.276, -8.445], [-1.538, 6.532, -8.45], [1.566, 2.224, -8.393], [-3.123, 3.276, -8.414], [0.01, 0.007, -6.964], [-1.541, 1.092, -6.943], [0.001, 4.344, -6.954], [-1.543, 5.413, -6.937], [-4.61, 5.437, -6.903], [-3.086, 4.349, -6.907], [-1.539, 6.53, -5.391], [-3.077, 3.257, -5.38], [-4.616, 6.54, -5.376], [-3.076, 7.626, -5.406], [-1.538, 2.175, -5.385], [-0.0, 3.268, -5.399], [-3.079, 4.354, -3.848], [-1.539, 5.442, -3.848], [-6.157, 4.354, -3.848], [-4.618, 5.442, -3.848], [0.0, 4.354, -3.848], [-1.539, 1.088, -3.848], [-1.539, 6.531, -2.309], [-3.079, 3.265, -2.309], [-4.618, 6.531, -2.309], [-3.079, 7.619, -2.309], [-1.539, 2.177, -2.309], [0.0, 3.265, -2.309], [-3.079, 4.354, -0.77], [-1.539, 5.442, -0.77], [-6.157, 4.354, -0.77], [-4.618, 5.442, -0.77], [0.0, 4.354, -0.77], [-1.539, 1.088, -0.77], [-1.539, 6.531, 0.77], [-3.079, 3.265, 0.77], [-4.618, 6.531, 0.77], [-3.079, 7.619, 0.77], [-1.539, 2.177, 0.77], [0.0, 3.265, 0.77], [-3.079, 4.354, 2.309], [-1.539, 5.442, 2.309], [-6.157, 4.354, 2.309], [-4.618, 5.442, 2.309], [0.0, 4.354, 2.309], [-1.539, 1.088, 2.309], [-1.539, 6.531, 3.848], [-3.079, 3.265, 3.848], [-4.618, 6.531, 3.848], [-3.079, 7.619, 3.848], [-1.539, 2.177, 3.848], [0.0, 3.265, 3.848], [-3.078, 4.351, 5.386], [-1.54, 5.444, 5.397], [-6.157, 4.351, 5.393], [-4.618, 5.433, 5.378], [0.002, 4.362, 5.378], [-1.537, 1.094, 5.404], [1.531, 2.169, 6.909], [0.007, 3.257, 6.903], [-3.083, 7.587, 6.937], [-1.539, 6.518, 6.955], [-3.081, 3.266, 6.942], [-1.531, 2.181, 6.962], [-4.662, 5.448, 8.415], [0.026, 4.4, 8.392], [0.001, -0.001, 8.448], [-3.112, 4.447, 8.445], [-1.523, 1.106, 8.492], [-1.528, 5.428, 8.493], [-0.501, 6.741, 9.77], [0.776, 2.452, 9.778], [-1.463, 4.13, 10.765], [1.623, 5.057, 10.78], [-3.012, 6.941, 10.993], [-4.491, 4.648, 11.001], [-0.689, 6.775, 12.202], [0.819, 2.431, 12.214], [-3.016, 8.461, 13.475], [-1.476, 2.451, 13.4], [-2.975, 5.184, 13.386], [0.06, 4.616, 13.417], [0.836, 2.456, 14.714], [-0.694, 6.808, 14.709], [-1.476, 4.085, 15.974], [-2.998, 6.8, 15.974], [1.583, 5.188, 15.975], [-4.528, 4.631, 15.975], [-0.696, 6.808, 17.243], [0.838, 2.454, 17.239], [-3.015, 8.461, 18.473], [-1.478, 2.451, 18.546], [-2.976, 5.182, 18.568], [0.058, 4.615, 18.532]]}, "structure_relaxed_in_r2scan": {"lattice_angstrom": [[3.079, 4.354, 0.0], [-6.157, 4.354, 0.0], [-1.551, 2.147, 32.004]], "species": ["Zn", "Zn", "Zn", "Zn", "Zr", "Zr", "Zn", "Zn", "C", "C", "Si", "Si", "Si", "C", "Si", "C", "Si", "C", "C", "Si", "Si", "C", "Si", "C", "Si", "C", "Si", "C", "Si", "C", "Si", "C", "Si", "C", "Si", "C", "Si", "C", "Si", "C", "Si", "C", "Si", "C", "Si", "C", "Si", "C", "Si", "C", "Si", "C", "Si", "C", "Si", "C", "Si", "C", "Si", "C", "Si", "C", "Si", "C", "Si", "C", "Si", "C", "Si", "C", "C", "Si", "C", "Si", "C", "Si", "Si", "Si", "C", "C", "Zn", "Zn", "Zr", "Zr", "Zn", "Zn", "Zn", "Zn", "Zr", "Zn", "Zr", "Zn", "Zn", "Zn", "Zr", "Zn", "Zr", "Zn", "Zn", "Zn", "Zr", "Zn", "Zr", "Zn"], "cartesian_positions_angstrom": [[-3.809, 4.643, -12.222], [0.876, 4.601, -12.218], [-2.934, 2.505, -11.087], [-1.444, 4.785, -11.008], [-2.976, 7.218, -10.768], [0.09, 1.993, -10.754], [-3.784, 4.624, -9.784], [1.02, 4.569, -9.794], [0.014, 3.231, -8.506], [-3.067, 7.671, -8.483], [-1.588, 2.247, -8.445], [-1.556, 6.534, -8.448], [1.583, 2.22, -8.401], [-3.133, 3.253, -8.411], [0.005, 0.017, -6.953], [-1.546, 1.091, -6.926], [-0.003, 4.339, -6.96], [-1.553, 5.408, -6.94], [-4.608, 5.439, -6.898], [-3.092, 4.34, -6.907], [-1.543, 6.526, -5.396], [-3.082, 3.255, -5.374], [-4.616, 6.542, -5.379], [-3.076, 7.627, -5.399], [-1.541, 2.176, -5.383], [-0.002, 3.268, -5.398], [-3.079, 4.354, -3.848], [-1.539, 5.442, -3.848], [-6.157, 4.354, -3.848], [-4.618, 5.442, -3.848], [0.0, 4.354, -3.848], [-1.539, 1.088, -3.848], [-1.539, 6.531, -2.309], [-3.079, 3.265, -2.309], [-4.618, 6.531, -2.309], [-3.079, 7.619, -2.309], [-1.539, 2.177, -2.309], [0.0, 3.265, -2.309], [-3.079, 4.354, -0.77], [-1.539, 5.442, -0.77], [-6.157, 4.354, -0.77], [-4.618, 5.442, -0.77], [0.0, 4.354, -0.77], [-1.539, 1.088, -0.77], [-1.539, 6.531, 0.77], [-3.079, 3.265, 0.77], [-4.618, 6.531, 0.77], [-3.079, 7.619, 0.77], [-1.539, 2.177, 0.77], [0.0, 3.265, 0.77], [-3.079, 4.354, 2.309], [-1.539, 5.442, 2.309], [-6.157, 4.354, 2.309], [-4.618, 5.442, 2.309], [0.0, 4.354, 2.309], [-1.539, 1.088, 2.309], [-1.539, 6.531, 3.848], [-3.079, 3.265, 3.848], [-4.618, 6.531, 3.848], [-3.079, 7.619, 3.848], [-1.539, 2.177, 3.848], [0.0, 3.265, 3.848], [-3.08, 4.352, 5.382], [-1.542, 5.444, 5.397], [-6.161, 4.349, 5.395], [-4.621, 5.432, 5.373], [0.002, 4.365, 5.377], [-1.537, 1.096, 5.399], [1.526, 2.163, 6.905], [0.011, 3.262, 6.896], [-3.092, 7.584, 6.939], [-1.542, 6.515, 6.957], [-3.085, 3.266, 6.923], [-1.533, 2.194, 6.952], [-4.671, 5.429, 8.408], [0.043, 4.396, 8.398], [-0.015, 0.002, 8.447], [-3.127, 4.423, 8.442], [-1.527, 1.139, 8.481], [-1.526, 5.407, 8.502], [-0.519, 6.74, 9.789], [0.827, 2.443, 9.779], [-1.451, 4.158, 10.748], [1.639, 5.033, 10.764], [-2.987, 6.949, 10.998], [-4.48, 4.669, 11.072], [-0.67, 6.764, 12.21], [0.805, 2.449, 12.213], [-3.006, 8.492, 13.498], [-1.471, 2.47, 13.445], [-2.945, 5.205, 13.405], [0.073, 4.629, 13.435], [0.846, 2.475, 14.722], [-0.682, 6.829, 14.723], [-1.503, 4.105, 15.994], [-2.997, 6.807, 15.994], [1.588, 5.199, 15.995], [-4.523, 4.645, 15.994], [-0.684, 6.825, 17.268], [0.845, 2.47, 17.269], [-3.01, 8.483, 18.492], [-1.476, 2.463, 18.544], [-2.948, 5.196, 18.586], [0.07, 4.62, 18.555]]}}], "notes_on_the_results": {"notes": ["the search could add or remove atoms at the chemical potentials given, as if from a reservoir, and the interface energy includes what that gained; had the two crystals been their only source, with pure elements left over, the same cells would give 1.77 J/m², or less if those elements reacted in turn"]}, "run_times": ["structure search with the learned potential PET-MAD (104 atoms): 537 s on 16 vCPUs (AMD EPYC).", "r²SCAN relaxation in our DFT code (104 atoms): 76 s on 16 vCPUs (Intel Xeon).", "r²SCAN single point in our DFT code (104 atoms): 285 s on 16 vCPUs (Intel Xeon)."]}